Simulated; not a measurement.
{"formula": "Y4IrGe3", "space_group": "Pmm2", "property": "optical response and colour of a metal", "method": {"name": "r²SCAN", "program": "our DFT code", "known_error": "In our tests on 21 metals, its reflectance near 633 nm missed the measured one by 4 percentage points in the median, but by 19 to 28 in copper, TiN and AuAl₂, and in an earlier test by 38 in VN."}, "notes": ["The spectrum is that of independent particles, without local fields or spin–orbit coupling. The free electrons' damping isn't calculated, but taken as 0.1 eV. The transitions between bands are smeared by 0.1 eV, and their lifetimes, which would smooth peaks and dips, are left out.", "A reflectance is a flat surface's at normal incidence, and the colour is that of its mirror reflection in daylight. They and ε are means over polarisations. The film is free-standing and has that mean ε, and the sunlight is AM1.5G. The sphere is far smaller than the wavelength, and a value for a range is a mean over photon energy.", "The lowest plasmon is taken as the first energy at which ε₁ rises through zero with an ε₂ under 2, or under 5 if that zero is sharp. The strongest peak of energy loss can lie far higher. Over 8 eV ε₁ often grazes zero, so the plasmon can be many eV wide, and another zero could have counted. Its energy hasn't been tested against measurement."], "structure": {"cell": {"a": 3.998, "b": 4.197, "c": 10.755}, "sites": [["Y", "1a", 0, 0, 0], ["Y", "1b", 0, 0.5, 0.4867], ["Y", "1c", 0.5, 0, 0.7125], ["Y", "1d", 0.5, 0.5, 0.2175], ["Ir", "1a", 0, 0, 0.274], ["Ge", "1b", 0, 0.5, 0.7687], ["Ge", "1c", 0.5, 0, 0.4322], ["Ge", "1d", 0.5, 0.5, 0.9305]], "relaxed_in": "r²SCAN", "starting_structure": "a calculated one from the Alexandria database"}, "values": {"unscreened_plasma_energy_of_free_electrons_eV": 2.72, "least_unscreened_plasma_energy_over_polarisations_eV": 1.51, "polarisation_of_plasmon_and_onset": "along a", "lowest_plasmon_eV": 14.76, "interband_onset_eV": null, "reflectance_percent": {"450 nm": 42, "550 nm": 44, "633 nm": 51, "650 nm": 52}, "permittivity_at_633_nm": {"ε1": -0.49, "ε2": 16}, "interband_ε2": {"0.5 eV": 62, "0.75 eV": 46, "1 eV": 28, "1.25 eV": 23, "1.5 eV": 20, "2 eV": 15, "3 eV": 13, "5 eV": 8.6}, "plasmonic_quality_−ε1/ε2_at_633_nm": 0.03, "colour_CIELAB": {"L*": 73, "a*": 4, "b*": 4, "C*": 6}, "sunlight_absorbed_by_an_opaque_piece_percent": 48, "daylight_through_a_10_nm_film_percent": 33, "width_of_hyperbolic_range_eV": 0.0, "absorption_of_a_small_sphere_in_water_um2_per_um3": {"400 to 700 nm": 17, "700 to 1350 nm": 6.4}, "mean_interband_ε2_from_800_to_2500_nm": 33}, "ground_state": {"method": "r²SCAN", "program": "our DFT code", "energy_above_hull_meV_per_atom": 64, "magnetic_order": "none"}, "repeats": [{"of": "a metal's optical spectrum", "report": ["Where the record gives no value, any figure that this repeat has for it isn't a value either.", "Optical spectrum by independent particles, in VASP with r²SCAN, on the structure that r²SCAN relaxed in our DFT code, without local fields or spin–orbit coupling. It takes from our DFT code what the highest bands add to ε₁. The free electrons' damping isn't calculated, but taken as 0.1 eV. VASP smears the transitions by 0.25 eV, against 0.1 in our DFT code, so more of the lowest ones' absorption can show at 0.5 eV.", "The free electrons' plasma energy is 2.73 eV (3.7 along a, 2.6 along b and 1.5 along c). The plasmon is given for light polarised along a, where the crystal conducts best. That polarisation's ε₁ first rises through zero at 2.32 eV, but with an ε₂ of 13 that is too damped to count as a plasmon. The lowest zero that is sharp, or has little loss, is the plasmon at 14.72 eV.", "The transitions between bands give a mean ε₂ of 61 at 0.5 eV, 30 at 1 eV, 15 at 2 eV, 12 at 3 eV and 8.6 at 5 eV. For light polarised along a, their ε₂ is already over 1 at 0.3 eV, the lowest energy that is looked at, so no onset is given. A clear window, in which it stays under 1 just above the plasmon, is looked for only where the plasmon lies under 5 eV.", "At 633 nm (1.96 eV) the mean ε is 0.37 + 16i, which carries no surface plasmon at this wavelength, so that the quality −ε₁/ε₂ counts as 0, and a flat surface reflects 50%, as a mean over polarisations. By axis, ε is −3.0 + 17i along a, 0.14 + 15i along b and 4.0 + 16i along c. By axis it reflects 55% along a, 49% along b and 46% along c, a contrast of 8 points by the unrounded values.", "It reflects 43% at 450 nm, 45% at 550 nm and 50% at 650 nm. In daylight that is a lightness L* of 73, with a* = 3 (red is positive and green negative) and b* = 4 (yellow is positive and blue negative), for a chroma of 5.", "An opaque piece absorbs 48% of sunlight (AM1.5G), and a free film 10 nm thick, with its ε averaged over directions, would pass 32% of daylight.", "A sphere of it in water, far smaller than the wavelength, has a cross-section for absorption, in μm² for each μm³, of 17 from 400 to 700 nm and 6.2 from 700 to 1350 nm, as means over photon energy. It has no strong, clear peak between 0.5 and 5 eV, but rises to 56 by 5 eV. The sphere's plasmon needs ε₁ near −3.5 and a small ε₂.", "From 800 to 2500 nm the transitions between bands give a mean ε₂ of 34. Within that range their ε₂ is 61 at 0.5 eV, 43 at 0.75 eV, 30 at 1 eV, 24 at 1.25 eV and 21 at 1.5 eV.", "From 0.3 eV, the lowest energy that is looked at, to 2.32 eV, ε₁ is negative for one polarisation and positive for another, and that is the widest of several such stretches. But to count as hyperbolic it has to be larger in size than ε₂ in both, and no such range is 0.05 eV wide. Within that stretch it comes nearest at 0.30 eV, where ε is −69 + 121i along a, −5.9 + 82i along b and 46 + 71i along c.", "These values are from the mean of the spectra on several k-meshes, whose plasma energies are 2.7, 2.8 and 2.8 eV."]}], "notes_on_the_results": {"notes": ["The free electrons' plasma energy is 2.72 eV (3.7 along a, 2.5 along b and 1.5 along c). The plasmon is given for light polarised along a, where the crystal conducts best. That polarisation's ε₁ first rises through zero at 2.33 eV, but with an ε₂ of 12 that is too damped to count as a plasmon. The lowest zero that is sharp, or has little loss, is the plasmon at 14.76 eV.", "For light polarised along a, the ε₂ of the transitions between bands is already over 1 at 0.3 eV, the lowest energy that is looked at, so no onset is given. A clear window, in which it stays under 1 just above the plasmon, is looked for only where the plasmon lies under 5 eV.", "At 633 nm, by axis, ε is −4.6 + 16i along a, −0.26 + 16i along b and 3.4 + 16i along c. Depending on the polarisation, it reflects 57% along a, 50% along b and 47% along c, a contrast of 10 points.", "The absorption of a small sphere of it in water has no strong, clear peak between 0.5 and 5 eV, but rises to 58 μm² per μm³ by 5 eV. The sphere's plasmon needs ε₁ near −3.5 and a small ε₂.", "From 0.89 eV to 2.32 eV, ε₁ is negative for one polarisation and positive for another, and that is the widest of several such stretches. But to count as hyperbolic it has to be larger in size than ε₂ in both, and no such range is 0.05 eV wide. Within that stretch it comes nearest at 1.88 eV, where ε is −5.1 + 19i along a, 0.43 + 16i along b and 4.1 + 16i along c."]}, "run_times": {"this_property": ["Our DFT code, r²SCAN single point with independent-particle optics (8 atoms, 336 k-points, 168-point k-mesh for the optics, 130 bands, k·p interpolation between the k-points): 83 s on 4 vCPUs (AMD EPYC)."]}}